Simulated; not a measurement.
{"formula": "La2Ni3AuSb4", "space_group": "P-4m2", "property": "electric field gradients and quadrupole couplings", "method": {"name": "r²SCAN", "program": "our DFT code", "known_error": "These runs use's own PAW data, which differ from the ground state's."}, "notes": ["The gradients are for atoms at rest. Vzz is the tensor's principal value of largest size. A coupling is the size of eQVzz/h, for the isotope's tabulated quadrupole moment Q (Stone, IAEA, INDC(NDS)-0833, 2021). A site's number counts its element's sites in the structure's order.", "Spin–orbit coupling is left out, which can move the gradients at and beside Au and Sb. In our tests it moved some heavy elements' by next to nothing, and Bi's in Bi₂Se₃ by over half."], "caution": "Some of these results are doubtful; see the notes after them.", "structure": {"cell": {"a": 4.591, "c": 10.117}, "sites": [["La", "2g", 0, 0.5, 0.2475], ["Ni", "1a", 0, 0, 0], ["Ni", "2g", 0, 0.5, 0.6125], ["Au", "1b", 0.5, 0.5, 0], ["Sb", "1c", 0.5, 0.5, 0.5], ["Sb", "1d", 0, 0, 0.5], ["Sb", "2g", 0, 0.5, 0.8599]], "relaxed_in": "r²SCAN", "starting_structure": "a calculated one from the Alexandria database"}, "values": {"sites": {"La": {"Vzz_1e21_V_per_m2": -0.44, "asymmetry": 0.55, "isotope": "139La", "quadrupole_coupling_size_MHz": 2.21, "highest_NQR_line_MHz": 0.46}, "Ni1": {"Vzz_1e21_V_per_m2": 0.22, "asymmetry": 0.0, "isotope": "61Ni", "quadrupole_coupling_size_MHz": 0.87, "highest_NQR_line_MHz": 0.435}, "Ni2": {"Vzz_1e21_V_per_m2": 0.55, "asymmetry": 0.83, "isotope": "61Ni", "quadrupole_coupling_size_MHz": 2.14, "highest_NQR_line_MHz": 1.18}, "Au": {"Vzz_1e21_V_per_m2": -5.57, "asymmetry": 0.0, "Vzz_axis": "along c", "isotope": "197Au", "quadrupole_coupling_size_MHz": 73.6, "highest_NQR_line_MHz": 36.8}, "Sb1": {"Vzz_1e21_V_per_m2": -18.8, "asymmetry": 0.0, "isotope": "121Sb", "quadrupole_coupling_size_MHz": 247, "highest_NQR_line_MHz": 74.0}, "Sb2": {"Vzz_1e21_V_per_m2": -20.3, "asymmetry": 0.0, "isotope": "121Sb", "quadrupole_coupling_size_MHz": 267, "highest_NQR_line_MHz": 80.0}, "Sb3": {"Vzz_1e21_V_per_m2": 8.12, "asymmetry": 0.6, "isotope": "121Sb", "quadrupole_coupling_size_MHz": 107, "highest_NQR_line_MHz": 30.1}}}, "ground_state": {"method": "r²SCAN", "program": "our DFT code", "energy_above_hull_meV_per_atom": 57, "magnetic_order": "none"}, "notes_on_the_results": {"notes": ["By Löwdin's projections in our DFT code, Au's d orbitals hold 9.63 electrons, and dxy + dx²−y² − (dxz + dyz)/2 − dz² is +0.02, with z along the axis of Vzz. These counts move charge from anions to cations, so they compare only between sites with like neighbours, and to about 0.03 electron. A positive imbalance makes Vzz more positive, but uneven p orbitals, which aren't counted, often outweigh it.", "The gradient at Au is less sure than the known error says. Those of linear gold(I) were 11 to 38% too small, and those of square-planar gold(III) up to 1.9 mm/s off, most of all where the measured one is near zero.", "The gradient at Ni1 and Ni2 is less sure than the known error says. In our repeats of gradients over 0.3 × 10²¹ V/m² that passed our other checks, our DFT code's and VASP's sizes differed by over a quarter at 17 of 48 sites of Ni, against 4% of the sites of most other elements.", "At La, Ni1, Ni2, Sb1, Sb2 and Sb3, a coarser mesh of k-points may change the gradient by up to a quarter, or by 0.04 × 10²¹ V/m² where it is small.", "Where the asymmetry is near 1, Vzz's sign and axis say little."]}, "run_times": {"this_property": ["Our DFT code, r²SCAN single point with electric field gradients (10 atoms, 1,960 k-points): 82 s on 4 vCPUs (Intel Xeon).", "Our DFT code, r²SCAN single point with electric field gradients on a coarser k-mesh as a check (10 atoms, 968 k-points): 4.8 min on 4 vCPUs (Intel Xeon).", "Our DFT code, r²SCAN single point (10 atoms, 432 k-points): 62 s on 4 vCPUs (AMD EPYC).", "Together these used 29 vCPU-minutes."]}}